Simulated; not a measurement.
{"formula": "Na2GaAlO4", "space_group": "I-4", "property": "refractive index and optical absorption", "method": {"name": "r²SCAN by independent particles, moved to HSE06's gap, without excitons, local fields, phonons or spin–orbit coupling", "program": "dft", "known_error": "In our tests on 54 crystals with direct gaps over 1.2 eV, it missed the refractive index measured below the gap by 3% on average, while Abbe numbers were about a quarter too high, and absorption near the edge was often only half the measured."}, "notes": ["The remaining notes are on the crystal's structure and ground state.", "The gap in r²SCAN is typically 20 to 30% too narrow, by our tests."], "values": {"refractive_index_at_long_wavelengths": 1.61, "electronic_permittivity": 2.6, "refractive_index_at_589_nm": 1.63, "refractive_index_at_589_nm_by_polarisation": {"across c": 1.63, "along c": 1.64}, "birefringence_at_long_wavelengths": 0.009, "birefringence_at_589_nm": 0.01, "abbe_number": 47, "onset_of_direct_absorption_at_1_per_μm_eV": 5.45, "onset_above_band_gap_eV": 0.17, "onset_of_direct_absorption_at_10_per_μm_eV": 5.96, "direct_absorption_at_589_nm_per_μm": 0, "efficiency_of_an_ideal_solar_cell_0.5_μm_thick_by_direct_absorption_percent": 0.0}, "structure": {"cell": {"a": 5.093, "c": 7.699}, "sites": [["Na", "2a", 0, 0, 0], ["Na", "2c", 0, 0.5, 0.25], ["Ga", "2b", 0, 0, 0.5], ["Al", "2d", 0, 0.5, 0.75], ["O", "8g", 0.1658, 0.2574, 0.6282]], "relaxed_in": "r²SCAN", "starting_structure": "a calculated one from the Alexandria database"}, "ground_state": {"method": "r²SCAN", "program": "dft", "energy_above_hull_meV_per_atom": 13, "magnetic_order": "none"}, "notes_on_the_results": {"notes": ["Every transition is moved up by 1.06 eV, which makes the least direct gap 5.42 eV, as in HSE06. The band gap in HSE06 is 5.28 eV, and without phonons nothing is absorbed between the two.", "The transition across r²SCAN's least direct gap, at Γ, is allowed: its Kane energy 2|p|²/m is 2.73 eV, as a mean over polarisations (0.00 across c and 8.2 along c).", "Some polarisation reaches 1 per μm at 5.42 eV, and at 5.57 eV all of them do, a spread of 0.16 eV. By axis, it is first reached at 5.57 eV across c and 5.42 eV along c.", "Up to 12 eV, the mean ε₂, smoothed by 0.1 eV, has peaks of 1.7 at 8.2 eV and 2.9 at 10.8 eV.", "The onsets share the error of HSE06's gap. In our tests on crystals other than halides to which it gave 4 to 6 eV, HSE06 missed 14 measured band gaps by 0.4 eV on average, nearly always too narrow, and 28 edges of absorption by as much, either way."]}, "run_times": {"this_property": ["HSE06 single point with band energies (8 atoms, 4×4×4 k-mesh, bands at 1 k-point): 8 s on 16 vCPUs (Intel Xeon).", "r²SCAN single point with independent-particle optics (8 atoms, 6×6×6 k-mesh, 52 bands, k·p interpolation between the k-points): 15 s on 4 vCPUs (AMD EPYC).", "r²SCAN single point with independent-particle optics (8 atoms, 6×6×6 k-mesh, 1 k-point for the optics, 14 empty bands): 12 s on 4 vCPUs (Intel Xeon).", "Together these used 3.9 vCPU-minutes."]}}